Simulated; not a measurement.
{"formula": "SrTe3O8", "space_group": "P4_2/m", "property": "point defect", "of": {"defect": "N on O's site", "site": ["O", "4j", 0.3231, 0.9541, 0]}, "method": {"name": "HSE06 supercell at one k-point, with the atoms held where r²SCAN left them after a search in PBEsol, and corrected for its size", "program": "VASP 6.6.1, with our DFT code for the band gap and the permittivities, and pydefect 0.10.1 for the correction"}, "notes": ["Only the nearest neighbours are listed, so longer bonds may be left out.", "The remaining notes are on the crystal's structure and ground state.", "The gap in r²SCAN is typically 20 to 30% too narrow, by our tests."], "caution": "Some of these results are doubtful; see the notes after them.", "values": {"host_band_gap_eV": 3.72, "stable_charges": [3, 1, 0, -1], "transition_levels": [{"charges": "+3/+1", "above_valence_band_eV": 1.24, "below_conduction_band_eV": 2.48}, {"charges": "+1/0", "above_valence_band_eV": 1.33, "below_conduction_band_eV": 2.4}, {"charges": "0/-1", "above_valence_band_eV": 1.35, "below_conduction_band_eV": 2.38}]}, "structure": {"cell": {"a": 6.87, "c": 6.776}, "sites": [["Sr", "2e", 0, 0, 0.25], ["Te", "2c", 0, 0.5, 0], ["Te", "4j", 0.436, 0.2169, 0], ["O", "4j", 0.119, 0.2453, 0], ["O", "4j", 0.3231, 0.9541, 0], ["O", "8k", 0.1852, 0.5901, 0.1947]], "relaxed_in": "r²SCAN", "starting_structure": "a measured one from the Crystallography Open Database"}, "ground_state": {"method": "r²SCAN", "program": "our DFT code", "energy_above_hull_meV_per_atom": 0, "magnetic_order": "none"}, "notes_on_the_results": {"notes": ["Charges from +3 to −1 were calculated, in a supercell of 48 atoms whose images lie 9.6 Å apart. There, at one mean-value k-point, away from Γ, VASP relaxed 17 defect structures with PBEsol, and then, with r²SCAN, the best at each charge that the defect held. A relaxation stops, often at its first step in the second functional, once it is predicted to gain under 4 meV more in the first or 8 meV in the second, and that gain is counted. One that runs out of steps may have up to 50 meV left. The size correction (after Kumagai and Oba) uses a static permittivity of 19 to 30 by axis. Of three sites it is on the one that is lowest at a charge of −1, by 0.03 and 0.05 eV in PBEsol. Its other charges were started only there, and on another site its levels may differ.", "VASP then ran HSE06 on five of the defect's structures and on the perfect cell, with the atoms held. Those are the states that were stable in r²SCAN or might become so, and the hybrid hasn't tested any other charge. The valence-band top is the perfect cell's highest level, moved by r²SCAN's step from its k-point to the true top, and the gap of 3.7 eV is HSE06's by our DFT code. These values leave out spin–orbit coupling, which narrows the ground state's gap by 0.03 eV.", "As the Fermi level rises through the gap, the defect's charge goes from +3 to +1, then 0, then −1. (+3/+1) lies 1.24 eV above the valence-band top and 2.48 eV below the conduction-band bottom. It takes more than one electron at once (negative U), and there the charge +2 lies 0.12 eV higher. (+1/0) lies 1.33 eV above the valence-band top and 2.40 eV below the conduction-band bottom. (0/−1) lies 1.35 eV above the valence-band top and 2.38 eV below the conduction-band bottom.", "Counting from the valence-band top, the study from r²SCAN's energies, in the same gap, has (+3/0) at 1.11 eV; (0/−1) at 1.38 eV.", "At a charge of −1, it has 2 Te at 1.96 Å, where O had 2 Te at 1.96 to 2.03 Å. At a charge of 0, with one unpaired electron and 73% of the atoms' spin on one N, it has 2 Te at 2.01 to 2.07 Å, where O had 2 Te at 1.96 to 2.03 Å. At a charge of +1, it has 1 O at 1.49 Å and 2 Te at 2.04 to 2.17 Å, where O had 2 Te at 1.96 to 2.03 Å, and lies 0.7 Å off the site. At a charge of +3, it has 2 O at 1.40 Å and 1 Te at 2.15 Å, where O had 2 Te at 1.96 to 2.03 Å (of which 1 Te is now 3.02 Å away), and lies 1.4 Å off the site, and one Te atom has moved 1.0 Å away from the defect's site.", "The charge 0 is stable by only 0.01 eV, which is within this method's error, so it may not be stable at all. HSE06 often makes so wide a gap too narrow, by a few tenths of an eV or, in the widest, by over 2 eV, so levels may lie further from one edge or both than is given, and one just inside the true gap may be missed."], "on_the_method": {"known_error": "Only two deep acceptors' levels were checked, which were 0.06 and 0.13 eV deeper than measured."}}, "run_times": {"this_property": ["Our DFT code, r²SCAN single point (24 atoms, 36 k-points): 11 s on 4 vCPUs (Intel Xeon).", "Our DFT code, HSE06 single point with band energies (24 atoms, 36 k-points, bands at 1 k-point): 76 s on 16 vCPUs (AMD EPYC).", "Our DFT code, r²SCAN single point with band energies (24 atoms, 54 k-points, bands at 4 k-points): 13 s on 4 vCPUs (AMD EPYC).", "Our DFT code, r²SCAN DFPT Γ-point phonons, permittivity and Born charges with their ground state (24 atoms, 36 k-points, further k-points of its own for the field's response): 92 s on 16 vCPUs (AMD EPYC).", "pydefect, finite-size charge corrections, 22 runs: 2 to 3 s each on 4 vCPUs, summing to 56 s.", "Its runs, timed or not, include those on the perfect crystal, and the semilocal search for the defect's structures."]}}